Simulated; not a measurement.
{"formula": "Cd2GeS4", "space_group": "I-42m", "property": "band gap", "method": {"name": "HSE06, without phonons or spin–orbit coupling, but for the values that name the coupling", "program": "dft", "known_error": "In our tests on 150 semiconductors to which it gave 1 to 4 eV, HSE06 missed the measured gap by 0.3 eV on average, and was up to about 1 eV too narrow in ionic ones."}, "notes": ["Coordinates of k are in the reciprocal axes of the conventional cell."], "structure": {"cell": {"a": 5.934, "c": 9.846}, "sites": [["Cd", "4d", 0, 0.5, 0.25], ["Ge", "2a", 0, 0, 0], ["S", "8i", 0.2329, 0.2329, 0.1065]], "relaxed_in": "r²SCAN+rVV10", "starting_structure": "a calculated one, made by putting other elements into a structure from the Materials Project or the Crystallography Open Database and relaxing it with the learned potential PET-OMat"}, "values": {"band_gap_eV": 3.11, "gap_type": "indirect", "valence_top_at": "zone-boundary point k = (0.5, 0.5, 0)", "conduction_bottom_at": "Γ", "least_direct_gap_eV": 3.27, "least_direct_gap_at": "Γ", "band_gap_with_spin_orbit_eV": 3.11}, "ground_state": {"method": "r²SCAN+rVV10", "program": "dft", "energy_above_hull_meV_per_atom": 6, "band_gap_eV": 2.44, "magnetic_order": "none"}, "notes_on_the_results": {"notes": ["Spin–orbit coupling doesn't change the gap in r²SCAN on this structure, and so is taken not to change HSE06's."]}, "run_times": {"this_property": ["HSE06 single point with band energies (7 atoms, 75 k-points, bands at 5 k-points): 35 s on 16 vCPUs (AMD EPYC).", "r²SCAN single point, 2 runs (7 atoms): 7 s (75 k-points) and 13 s (245 k-points) on 4 vCPUs (Intel Xeon).", "r²SCAN single point with band energies, 2 runs (7 atoms, 75 k-points): 6 s (bands at 60 k-points) and 11 s (bands at 14 k-points) on 4 vCPUs.", "r²SCAN+SOC single point with band energies (7 atoms, 75 k-points, with a search for the band edges over many further k-points): 16 s on 16 vCPUs (AMD EPYC).", "Together these used 16 vCPU-minutes.", "Of these, the runs added for a study of the band edges with spin–orbit coupling (methods run: r²SCAN, r²SCAN+SOC) used 6.7 vCPU-minutes.", "A calculation may also rest on runs that weren't added for it."]}}